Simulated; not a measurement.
{"formula": "ZnCrVO4", "space_group": "Imma", "property": "surface energy and band edges", "of": {"face": "(0 0 1)", "terminations": ["2 O, with 2 V at 0.10 Å beneath it as cut", "Zn, with Cr2O4 at 1.06 Å beneath it as cut"]}, "method": {"name": "r²SCAN+U (U = 1 eV on Cr and 1 eV on V) on a slab", "program": "dft"}, "notes": ["The cut breaks 5.7 Cr–O (2.00 to 2.01 Å), 5.7 V–O (2.04 Å) and 5.7 Zn–O (1.96 to 1.97 Å) bonds per nm², for the two new faces together.", "The slab's two sides differ, so its energy and stress are their means, and any pair of numbers is in the order of the terminations.", "With a U, the d or f electrons at a face may have several states, and no other was sought.", "The slab is bare and stoichiometric. A learned potential (PET-OMat) chose its cut.", "The remaining notes are on the crystal's structure and ground state.", "In our tests on oxides, the gap in r²SCAN with a U missed measured ones by 0.5 eV on average, and was about as often too wide as too narrow.", "r²SCAN+U can choose the wrong magnetic order, or give one to a crystal that really has none."], "caution": "Some of these results are doubtful; see the notes after them.", "structure": {"cell": {"a": 5.93, "b": 5.894, "c": 8.392}, "sites": [["Zn", "4e", 0, 0.25, 0.6239], ["Cr", "4c", 0.25, 0.25, 0.25], ["V", "4a", 0, 0, 0], ["O", "8h", 0, 0.0234, 0.2421], ["O", "8i", 0.2299, 0.25, 0.0118]], "relaxed_in": "r²SCAN+U (U = 1 eV on Cr and 1 eV on V)", "starting_structure": "a calculated one from the Alexandria database", "slab": {"atoms": 70, "thickness_A": 21.0, "surface_cell": {"a": 5.89, "b": 5.93, "gamma": 90.0}}}, "values": {"mean_surface_energy_J_per_m2": null, "ionisation_energy_eV": null, "electron_affinity_eV": null}, "ground_state": {"method": "r²SCAN+U", "program": "dft", "energy_above_hull_meV_per_atom": 5, "magnetic_order": "ferrimagnetic"}, "notes_on_the_results": {"notes": ["As cut, the slab has an electric field inside, from a polar cut or from charge that passes between its sides, and it wasn't relaxed. Another termination of this face needn't have one. Such a field tilts a slab's levels, and makes its energy depend on its thickness. So its figures are unreliable, and none is given as a value."], "on_the_method": {"known_error": "None applies, since it gives no value."}}, "run_times": {"this_property": ["The learned potential PET-OMat, first guess at the structure, which DFT may not use (14 atoms): 8 s on 4 vCPUs (AMD EPYC).", "The learned potential PET-OMat, screening and relaxations of candidate slabs, 4 runs (at most 96 atoms): from 1.9 min (1 face) to 6.7 min (12 faces) on 16 vCPUs (AMD EPYC), summing to 14 min.", "r²SCAN+U single point, 20 runs (spin-polarised): from 16 s (28 atoms, 40 k-points) to 34 min (140 atoms, 9 k-points, cell with vacuum) on 16 vCPUs (AMD EPYC), summing to 2.1 h.", "r²SCAN+U single point, 3 runs (14 atoms, spin-polarised): from 21 s (80 k-points) to 25 s (96 k-points) on 4 vCPUs (AMD EPYC), summing to 70 s.", "r²SCAN+U single point (140 atoms, 49 k-points, spin-polarised, cell with vacuum): 41 min on 32 vCPUs (AMD EPYC).", "r²SCAN+U relaxation in a fixed cell, 12 runs (spin-polarised): from 69 s (14 atoms, 80 k-points, 6 steps) to 31 min (140 atoms, 9 k-points, cell with vacuum, 11 steps) on 16 vCPUs (AMD EPYC), summing to 84 min.", "r²SCAN+U relaxation in a fixed cell (70 atoms, 49 k-points, spin-polarised, cell with vacuum, 12 steps): 16 min on 32 vCPUs (AMD EPYC).", "r²SCAN+U single point, out of memory (70 atoms, 100 k-points, spin-polarised, cell with vacuum): 31 s on 32 vCPUs (AMD EPYC).", "r²SCAN+U single point with band energies (140 atoms, 16 k-points, bands at 20 k-points, spin-polarised, cell with vacuum): 10 min on 16 vCPUs (AMD EPYC).", "r²SCAN+U single point with band energies (14 atoms, 48 k-points, bands at 1 k-point, spin-polarised): 14 s on 4 vCPUs (AMD EPYC).", "HSE06 single point with band energies (14 atoms, 48 k-points, bands at 4 k-points, spin-polarised): 50 s on 16 vCPUs (AMD EPYC).", "Together these used 94 vCPU-hours.", "These runs were for 6 cuts of its faces together."]}}